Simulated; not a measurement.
{"series": "Ir adatoms on α-Al₂O₃(0001), with different endings", "what_changes": "the surface's ending", "about": "These values are gathered from the members' own records, and the series may have further members that aren't given here. A pair of members is compared in the methods that have both. The methods disagree on it if two put it in opposite orders, each by more than any stated margin, and it's otherwise too close to tell if one is within that margin. Signs are counted likewise. A percentage is null where the mean size is within the margin. Agreement between methods doesn't show that they're right.", "quantities": [{"quantity": "adsorption energy, in eV", "methods_and_checks": ["Plane-wave PAW in the DFT code. Sites and paths were searched on a learned potential that was corrected to each member's first method, and were converged in every semilocal one, while any hybrid's values are single points. An adsorption energy is from the clean slab and the free atom, and is negative where the atom binds. Against 26 measured adsorption energies of metal atoms, nearly all on metals, r²SCAN+rVV10's median error is 26% (0.53 eV; always guessing the measured median gives 15%), and it binds too strongly in 21. That misses our mark of 10%."], "members": [{"member": "bare α-Al₂O₃(0001)", "note": "Its own record lists a doubt.", "r²SCAN+rVV10": -2.207, "rev-vdW-DF2": -2.342, "PBEsol": -2.521, "HSE06+D3(BJ)": -2.039}, {"member": "hydroxylated α-Al₂O₃(0001), with 15.3 bridging OH per nm²", "note": "Its own record lists a doubt, and the adatom is only metastable on the surface. A rearranged structure has an adsorption energy of -2.94 eV in r²SCAN+rVV10. Its lowest site has opened a bond of the surface's caps.", "r²SCAN+rVV10": -2.672, "rev-vdW-DF2": -2.762, "PBEsol": -3.036, "HSE06+D3(BJ)": -2.358}], "agreement": {"margin": 0.02, "all methods": {"on_each_member's_sign": {"agree": 2, "disagree": 0}, "on_each_pair's_order": {"agree": 1, "disagree": 0}}, "rev-vdW-DF2 against r²SCAN+rVV10": {"on_each_member's_sign": {"agree": 2, "disagree": 0}, "on_each_pair's_order": {"agree": 1, "disagree": 0}, "mean_difference": -0.113, "mean_absolute_difference_as_percent_of_the_mean_size": 4.6, "mean_absolute_difference_in_changes_between_members_as_percent_of_their_mean_size": 9.7}, "PBEsol against r²SCAN+rVV10": {"on_each_member's_sign": {"agree": 2, "disagree": 0}, "on_each_pair's_order": {"agree": 1, "disagree": 0}, "mean_difference": -0.339, "mean_absolute_difference_as_percent_of_the_mean_size": 13.9, "mean_absolute_difference_in_changes_between_members_as_percent_of_their_mean_size": 10.8}, "HSE06+D3(BJ) against r²SCAN+rVV10": {"on_each_member's_sign": {"agree": 2, "disagree": 0}, "on_each_pair's_order": {"agree": 1, "disagree": 0}, "mean_difference": 0.241, "mean_absolute_difference_as_percent_of_the_mean_size": 9.9, "mean_absolute_difference_in_changes_between_members_as_percent_of_their_mean_size": 31.4}}}]}